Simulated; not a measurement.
{"material": "amorphous Si₆₂La₃₈ oxide", "nominal_atomic_percent": {"La": 13.52, "O": 64.41, "Si": 22.06}, "how_its_cells_were_made": "The learned potential PET-MAD-S 1.6 cooled 6 melts of about 103 atoms (starting temperature 3900 to 4200 K) at 86 to 92 K/ps, with its pressure corrected to DFT's, to 45% of their starting temperature, and then to 300 K in a few ps. VASP, in r²SCAN+rVV10 without spin, then relaxed each glass's atoms and volume at 0 K. Springs kept the hot anions from pairing. So fast a quench leaves more disorder than a real glass has, and the composition may really crystallise or unmix.", "cell": "Number 1 of 6. One cell's values scatter about the glass's.", "atoms_in_the_cell": {"La": 14, "O": 65, "Si": 22}, "structure": {"method": "A learned potential's quench, last relaxed in r²SCAN+rVV10 by our DFT code.", "cubic_cell_side_angstrom": 11.214, "positions_angstrom": {"La": [[6.35, 1.49, 3.07], [6.06, 8.98, 0.63], [11.14, 6.86, 0.6], [6.05, 1.37, 6.69], [9.67, 0.78, 5.73], [8.64, 7.72, 5.91], [2.69, 0.47, 8.78], [4.83, 9.12, 5.3], [9.38, 9.95, 8.76], [2.97, 1.2, 4.84], [3.22, 6.57, 2.3], [1.19, 9.16, 6.39], [2.19, 2.97, 1.23], [7.23, 1.55, 9.93]], "O": [[2.26, 5.42, 0.23], [7.77, 2.39, 5.2], [4.93, 2.86, 4.63], [4.01, 1.44, 2.23], [2.25, 9.43, 8.91], [2.91, 4.42, 8.99], [0.86, 6.03, 9.42], [2.51, 3.66, 4.44], [4.28, 8.68, 2.65], [8.09, 7.92, 8.29], [11.02, 10.56, 2.06], [0.47, 10.93, 4.7], [4.87, 8.97, 9.31], [6.87, 4.89, 5.27], [3.51, 8.12, 7.09], [6.17, 9.97, 7.12], [6.17, 3.05, 8.5], [7.49, 5.33, 8.52], [5.42, 5.08, 10.04], [11.0, 8.07, 8.08], [7.05, 4.51, 0.78], [10.77, 7.84, 4.96], [8.05, 0.81, 7.87], [9.34, 0.31, 0.27], [8.94, 2.77, 0.96], [6.46, 10.38, 2.41], [7.08, 10.14, 9.83], [1.09, 2.61, 8.95], [7.54, 8.82, 4.22], [10.38, 5.66, 7.24], [6.12, 7.25, 5.9], [3.07, 2.37, 7.25], [0.35, 1.84, 0.45], [0.71, 6.91, 2.66], [8.44, 0.14, 3.74], [9.77, 2.21, 9.81], [8.69, 9.4, 1.84], [0.74, 4.16, 2.53], [5.35, 6.68, 1.02], [10.18, 2.98, 7.34], [9.38, 4.59, 5.39], [2.29, 10.36, 2.93], [5.91, 1.03, 0.55], [10.32, 9.09, 11.08], [1.29, 1.48, 3.03], [4.4, 5.53, 4.77], [5.16, 5.16, 7.29], [4.05, 4.33, 2.48], [7.28, 6.86, 10.65], [11.06, 0.54, 8.08], [3.3, 7.0, 9.55], [5.24, 0.24, 4.78], [2.15, 7.68, 4.66], [9.66, 6.37, 9.66], [9.47, 5.45, 1.34], [2.92, 10.82, 6.44], [3.97, 10.41, 0.76], [2.27, 8.39, 1.02], [9.54, 9.85, 6.52], [3.37, 1.49, 10.87], [8.03, 3.88, 3.12], [0.06, 3.06, 5.09], [5.17, 0.38, 8.83], [1.16, 4.31, 6.98], [0.58, 5.44, 4.82]], "Si": [[8.1, 6.65, 9.24], [0.85, 11.16, 3.14], [5.88, 10.11, 8.69], [2.42, 5.7, 9.86], [5.63, 5.75, 5.85], [0.72, 7.0, 4.26], [3.44, 8.36, 8.66], [10.04, 1.83, 0.19], [9.89, 10.13, 1.01], [2.12, 3.48, 7.93], [6.22, 5.73, 0.08], [4.32, 0.82, 0.76], [0.92, 4.0, 4.08], [7.84, 9.97, 3.17], [6.0, 4.63, 8.57], [3.1, 9.47, 1.84], [8.06, 3.92, 4.78], [4.06, 4.08, 4.06], [10.78, 4.25, 6.34], [8.48, 4.25, 1.57], [10.81, 2.08, 8.53], [10.85, 6.54, 8.49]]}}, "density": {"method": "The volume that VASP's r²SCAN+rVV10 gave after the learned potential's quench.", "known_error": "It was 4% from the measured density (root mean square) in 45 oxide glasses and dense films.", "g_per_cm3": 4.24}, "thermal_conductivity": {"method": "Calculated by the harmonic theory of Allen and Feldman, in r²SCAN+rVV10 without spin, by our plane-wave PAW DFT code. That relaxed the cell's atoms again at its volume, to 0.003 eV/Å, and found its force constants by perturbation theory, at 500 eV and Γ. They were interpolated to 4×4×4 wavevectors, with the long-ranged forces of the Born charges. A mode's diffusivity sums its couplings to the others by the heat flux, and we gave that sum's delta function a Gaussian's standard deviation of 1.2 meV, which is four spacings of the lower half of the modes. The modes have Bose–Einstein statistics, and the structure is frozen at every temperature. Anharmonicity, the long free paths of sound waves, any electrons' heat and a film's interfaces are left out.", "known_error": "It usually reads low, and it failed its check on films. For about 55 bulk oxide glasses at room temperature, it gave a median 0.8 of the measured value, and 0.65 to 1.1 for eight in ten. About a quarter of those were measured as diffusivities, which we multiplied by our own heat capacities. For 19 oxide and nitride films the median was 0.8 too, but that range was 0.5 to 1.6, and it predicted the changes between one laboratory's films no better than assuming none. In–Zn and In–Ga–Zn oxides read 0.45 to 0.75, and no oxide of Hf or Zr could be checked. Other temperatures are nearly unchecked, and the cold values can be much lower still, as Si₃N₄'s was at 100 K.", "at_300_k_w_per_m_k": 0.698, "along_x_y_and_z_at_300_k_w_per_m_k": [0.696, 0.68, 0.719], "by_temperature_w_per_m_k": {"100 K": 0.375, "150 K": 0.502, "200 K": 0.59, "250 K": 0.652, "300 K": 0.698, "400 K": 0.76, "500 K": 0.797, "600 K": 0.821}}, "dielectric_response": {"method": "Perturbation theory in r²SCAN+rVV10 by our DFT code, on a shifted 2×2×2 mesh, with the ions' part from the harmonic modes at Γ. One soft mode can dominate that part in a cell.", "known_error": "These weren't themselves checked against measurements. In 356 oxide cells both constants were a median 2% above those of a method in VASP, whose static constant erred by about 25% against measured oxides. That one was 1.6 to 1.8 times too high for five of nine films with much La or Zr, and only 0.4 to 0.6 of the four highest measured constants, those of Nb₂O₅, SrTa₂O₆, LaLuO₃ and a bismuth borate.", "electronic_dielectric_constant": 3.08, "static_dielectric_constant": 12.5, "mean_born_charges_e": {"La": 3.94, "O": -1.97, "Si": 3.3}}, "run_times": ["r²SCAN+rVV10 relaxation, perturbation theory with a field and Allen–Feldman sums in our DFT code (101 atoms): 489 s on 16 vCPUs (AMD EPYC)."]}